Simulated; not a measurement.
{"material": "amorphous C₉₁H₉ at 3.464 g/cm³", "nominal_atomic_percent": {"C": 91.0, "H": 9.0}, "how_its_cells_were_made": "Learned potentials (NEPs) cooled 6 melts of about 110 atoms (starting temperature 4000 K) at 35 to 140 K/ps, at the stated density. Of several coolings of each, the amorphous one of lowest energy was annealed by the learned potential PET-MAD. The amorphous ones were 6 from NEP89. VASP, in r²SCAN+rVV10 without spin, then relaxed each glass's atoms at 0 K. Springs hindered gas molecules from forming while it was hot. The density is an input. So fast a quench leaves far more dangling bonds than a real film has, and the composition may really crystallise or unmix.", "cell": "Number 3 of 6. One cell's values scatter about the glass's.", "atoms_in_the_cell": {"C": 100, "H": 10}, "structure": {"method": "A learned potential's quench, last relaxed in r²SCAN+rVV10 by our DFT code.", "cubic_cell_side_angstrom": 8.342, "positions_angstrom": {"C": [[6.86, 7.5, 2.53], [1.52, 2.11, 0.63], [6.37, 5.56, 5.39], [3.19, 0.13, 4.6], [7.98, 3.76, 5.84], [1.8, 5.55, 6.78], [0.55, 0.22, 7.4], [2.03, 4.41, 7.8], [7.59, 5.13, 6.27], [2.87, 6.97, 2.52], [1.23, 5.04, 0.66], [3.61, 4.4, 7.99], [5.61, 3.1, 0.68], [1.81, 2.86, 7.67], [4.09, 3.12, 7.2], [1.46, 4.25, 1.99], [6.03, 0.31, 0.71], [1.91, 6.43, 0.6], [0.41, 6.18, 6.47], [4.12, 2.18, 3.17], [8.08, 7.27, 7.39], [7.37, 4.75, 1.88], [6.75, 3.0, 6.25], [1.28, 0.73, 2.68], [3.21, 0.74, 7.25], [1.51, 5.74, 4.43], [4.91, 3.4, 3.03], [8.03, 5.28, 0.55], [5.56, 7.24, 3.15], [4.9, 5.27, 5.87], [5.82, 0.9, 4.21], [7.15, 1.82, 7.06], [1.79, 6.41, 3.19], [7.92, 7.38, 4.64], [2.76, 1.47, 1.24], [3.19, 3.94, 5.13], [2.81, 3.88, 2.06], [7.39, 2.81, 3.61], [3.71, 4.6, 1.2], [4.52, 3.83, 5.84], [5.66, 8.28, 7.0], [6.33, 1.25, 1.81], [5.0, 4.02, 1.67], [2.38, 6.76, 7.53], [5.67, 6.25, 0.8], [0.91, 1.1, 5.21], [4.65, 8.25, 2.51], [4.58, 5.54, 7.27], [1.83, 8.22, 5.43], [4.33, 6.94, 0.62], [5.97, 1.09, 7.73], [7.67, 3.21, 2.13], [2.49, 0.24, 2.14], [1.34, 2.36, 4.53], [8.21, 1.02, 6.32], [6.82, 2.46, 1.19], [5.56, 7.76, 4.55], [1.99, 8.18, 6.99], [6.7, 7.48, 6.71], [3.82, 1.1, 0.3], [3.83, 6.1, 5.15], [6.69, 7.3, 1.05], [5.9, 5.63, 7.9], [2.66, 2.58, 5.27], [4.18, 7.58, 5.26], [3.89, 6.82, 7.55], [7.37, 0.54, 2.51], [0.2, 3.41, 4.48], [0.83, 2.94, 1.92], [5.21, 1.18, 2.85], [4.86, 2.14, 8.14], [2.94, 2.45, 2.38], [5.47, 5.75, 3.09], [0.42, 1.17, 0.33], [5.9, 5.18, 1.81], [2.89, 2.25, 6.8], [7.85, 6.76, 3.26], [0.72, 6.78, 2.57], [5.61, 3.03, 5.26], [8.0, 0.53, 4.88], [2.53, 5.31, 5.45], [3.27, 6.22, 1.34], [4.28, 8.0, 6.69], [0.83, 6.87, 5.22], [3.68, 1.67, 4.59], [0.74, 7.3, 1.25], [6.61, 7.02, 5.33], [6.06, 3.55, 3.95], [7.94, 6.81, 0.48], [0.62, 4.66, 3.78], [7.24, 1.26, 3.88], [4.59, 8.31, 1.0], [5.06, 1.7, 5.15], [0.31, 0.43, 1.63], [7.7, 5.29, 3.28], [7.73, 2.23, 0.02], [1.56, 2.14, 3.01], [6.41, 5.02, 4.02], [3.38, 8.13, 3.15], [7.12, 5.09, 7.68]], "H": [[0.43, 3.56, 6.51], [5.06, 1.33, 6.12], [3.39, 4.08, 4.07], [4.49, 5.36, 3.18], [6.35, 3.63, 7.01], [8.19, 3.19, 8.25], [0.95, 2.61, 7.11], [1.0, 0.18, 3.52], [5.95, 3.8, 8.31], [3.82, 5.96, 4.11]]}}, "density": {"method": "It's an input.", "g_per_cm3": 3.46}, "pressure": {"method": "The static pressure at that density, in r²SCAN+rVV10 by our DFT code.", "known_error": "It was within 1.5 GPa of VASP's in 19 films. It depends on the quench, and isn't a prediction of a deposited film's stress.", "caution": "Some of these results are doubtful; see the notes after them.", "gpa": 38.2, "notes_on_the_results": {"caution": ["At this density the quenched network is strongly compressed, so the values below aren't those of a film that is free of stress."]}}, "thermal_conductivity": {"method": "Calculated by the harmonic theory of Allen and Feldman, in r²SCAN+rVV10 without spin, by our plane-wave PAW DFT code. That relaxed the cell's atoms again at its volume, to 0.003 eV/Å, and found its force constants by perturbation theory, at 500 eV and the k-point (¼, ¼, ¼). They were interpolated to 4×4×4 wavevectors, with the long-ranged forces of the Born charges. A mode's diffusivity sums its couplings to the others by the heat flux, and we gave that sum's delta function a Gaussian's standard deviation of 3.2 meV, which is four spacings of the lower half of the modes. The modes have Bose–Einstein statistics, and the structure is frozen at every temperature. Anharmonicity, the long free paths of sound waves, any electrons' heat and a film's interfaces are left out.", "known_error": "It failed its check, and can read far too low. For 17 films of silicon nitride, silicon and carbon at room temperature, it gave a median 0.7 of the measured value, and 0.4 to 1.0 for eight in ten. It told them apart no better than one constant does. Hydrogenated silicon came out at a third of the measured value, and a bulk diamond-like carbon at under a tenth. Three carbon films read 0.8 to 1.5 at room temperature, and 0.4 to 0.9 at 100 K.", "cautions": ["Some of these results are doubtful; see the notes after them."], "at_300_k_w_per_m_k": 2.74, "along_x_y_and_z_at_300_k_w_per_m_k": [2.93, 2.63, 2.67], "by_temperature_w_per_m_k": {"100 K": 0.49, "150 K": 1.05, "200 K": 1.65, "250 K": 2.23, "300 K": 2.74, "400 K": 3.54, "500 K": 4.09, "600 K": 4.47}, "notes_on_the_results": {"cautions": ["In this cell, halving or doubling the Gaussian changes the value at 300 K by 24%.", "In this cell, halving or doubling the Gaussian changes the value at 100 K by 60%."]}}, "dielectric_response": {"method": "Perturbation theory in r²SCAN+rVV10 by our DFT code, on a shifted 2×2×2 mesh, with the ions' part from the harmonic modes at Γ. One soft mode can dominate that part in a cell.", "known_error": "These weren't checked against measurements, and defect levels in a quenched cell's gap can inflate them. In 16 cells the electronic constant was a median 7% above that of a method in VASP, and the static one 11%. In this cell, the program warned that the k-points may be too few for this response.", "electronic_dielectric_constant": 7.1, "static_dielectric_constant": 7.33, "mean_born_charges_e": {"C": -0.01, "H": 0.1}}, "run_times": ["r²SCAN+rVV10 relaxation, perturbation theory with a field and Allen–Feldman sums in our DFT code (110 atoms): 393 s on 16 vCPUs (AMD EPYC)."]}